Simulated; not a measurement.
{"formula": "HfVMo", "space_group": "Imma", "property": "relaxed structure and formation energy", "method": {"name": "r²SCAN", "program": "dft", "known_error": "On alloys and other crystals with few anions or none in our tests, it missed measured formation enthalpies by 0.05 eV per atom and volumes by 1.5% on average. Its competing phases and elements may have used one too. Put on one zero, their energies agreed within 0.13 meV per atom in nine of ten, but about one magnetic run in fifty ended in another state."}, "notes": ["A learned potential took the relaxation's first steps, and DFT finished it. No distortion of lower symmetry was looked for, except any that an order of spins or orbitals brings, so the crystal may be unstable against one.", "The values with spin–orbit coupling rest on a further run, with no atom moved. All the others leave it out.", "The hull is built from a list of measured and predicted phases of these elements, in the same method. Most of those were relaxed by a learned potential and then loosely by DFT, which in a few left the potential's cell as it was.", "In our tests the cohesive energies of 22 transition metals missed by 0.4 eV per atom on average, and a compound carries its elements' errors in proportion.", "The states at the Fermi level are averaged over about 0.1 eV.", "The formation energy is relative to hcp Hf, bcc V and bcc Mo.", "Our list of phases has no other structure of this formula, so none was compared."], "values": {"formation_energy_eV_per_atom": -0.141, "energy_above_hull_meV_per_atom": 0, "cohesive_energy_eV_per_atom": 5.7, "band_gap_eV": 0.0, "states_at_fermi_level_per_eV_per_atom": 1.11, "unenhanced_sommerfeld_coefficient_mJ_per_K2_per_mol_of_atoms": 2.62, "density_g_per_cm3": 10.62, "volume_Å3_per_atom": 16.97, "magnetic_order": "none", "formation_energy_with_spin_orbit_eV_per_atom": -0.146, "band_gap_with_spin_orbit_eV": 0.0, "states_at_fermi_level_with_spin_orbit_per_eV_per_atom": 1.07, "dimensions_of_bonding": 3, "is_polar": false, "nearest_neighbours_Å": {"Mo–Mo": 2.6, "V–Mo": 2.62, "Hf–Mo": 3.06}, "neighbours": {"Hf": "6 Mo (2 at 3.06 and 4 at 3.09 Å), 6 V (4 at 3.06 and 2 at 3.07 Å) and 4 Hf (2 at 3.19 and 2 at 3.23 Å)", "V": "4 Mo at 2.62 Å, 2 V at 2.65 Å and 6 Hf (4 at 3.06 and 2 at 3.07 Å) [icosahedron]", "Mo": "2 Mo at 2.60 Å, 4 V at 2.62 Å and 6 Hf (2 at 3.06 and 4 at 3.09 Å) [icosahedron]"}, "lowest_mixture_of_other_formulas": [{"formula": "Hf2V3Mo", "space_group": "R-3m", "share_of_atoms": 0.5, "formation_energy_eV_per_atom": -0.075, "structure_is_from": "Alexandria"}, {"formula": "Hf2VMo3", "space_group": "R-3m", "share_of_atoms": 0.5, "formation_energy_eV_per_atom": -0.177, "structure_is_from": "our own calculations"}], "energy_above_that_mixture_meV_per_atom": -15}, "structure": {"cell": {"a": 5.204, "b": 5.305, "c": 7.375}, "sites": [["Hf", "4e", 0, 0.25, 0.6252], ["V", "4a", 0, 0, 0], ["Mo", "4c", 0.25, 0.25, 0.25]], "relaxed_in": "r²SCAN", "before_relaxation": {"source": "a calculated one, made by putting other elements into a structure from the Materials Project or the Crystallography Open Database and relaxing it with the learned potential PET-OMat", "space_group": "Imma", "cell": {"a": 5.212, "b": 5.333, "c": 7.402}, "sites": [["Hf", "4e", 0, 0.25, 0.6247], ["V", "4a", 0, 0, 0], ["Mo", "4c", 0.25, 0.25, 0.25]]}}, "notes_on_the_results": {"notes": ["The relaxed crystal is itself among the listed phases, one built by analogy with a form of ZrVMo.", "No lower state came from starting with parallel or opposed spins."]}, "run_times": {"relaxation_and_ground_state": ["The learned potential PET-OMat, first guess at the structure, which DFT may not use (6 atoms): 7 s on 4 vCPUs (Intel Xeon).", "r²SCAN single point, 13 runs: from 4 s (6 atoms, 300 k-points, light settings) to 58 s (12 atoms, 192 k-points, spin-polarised, light settings) on 4 vCPUs, summing to 4.7 min.", "r²SCAN single point, 4 runs (spin-polarised, light settings): from 6 s to 23 s (both of those: 6 atoms, 300 k-points) on 16 vCPUs, summing to 53 s.", "r²SCAN relaxation (6 atoms, 7×7×7 k-mesh, 5 steps): 10 s on 16 vCPUs (Intel Xeon).", "r²SCAN single point with band energies (6 atoms, 432 k-points, bands at 322 k-points): 6 s on 16 vCPUs (AMD EPYC).", "r²SCAN single point with density of states (6 atoms, 192 k-points, 1,536-point k-mesh for the density of states): 13 s on 4 vCPUs (Intel Xeon Gold 6455B).", "r²SCAN+SOC single point with density of states (6 atoms, 192 k-points, 1,536-point k-mesh for the density of states): 77 s on 4 vCPUs (Intel Xeon Platinum 8488C).", "Together these used 44 vCPU-minutes."]}}